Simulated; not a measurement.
{"step": "a step that breaks Si6–Si7 and O238–H240 and forms Si6–H240, which the search gave in place of Si• + H₂O → Si–OH + H", "site": "a dangling bond on Si, backed by three Si", "place": "0.7 Å into the Si from interface 2, the lower (001) face of Si under HfO₂", "stack": "HfO₂ on Si(001)", "model": "The clean cell has 237 atoms and is 10.9 × 10.9 Å in the plane. It repeats 17 Å of Si and 14 Å of amorphous HfO₂, with no vacuum. The cell is a periodic stack of 17 Å of Si(001), at its own r²SCAN lattice in the plane, and 14 Å of amorphous HfO₂, of about 10.0 g/cm³. The channel's two faces have 24 Si–O and 4 Si–H bonds, and 2 Si–Si between their own atoms. The film has just enough oxygen to close every shell. The learned potentials NEP89 and PET-MAD melted the film and cooled it over about 160 ps, with restraints that kept the faces' chosen bonds, the layers and a small dipole, and kept it from crystallising. It was chosen from several such quenches for a clean gap and a weak field in the channel, in r²SCAN. r²SCAN made and undid 24 defects in it, to let it settle, and relaxed its atoms and its period. A real interface has many local structures, and this is only one model.", "method": "Plane-wave PAW DFT in our DFT code, with waves that fade out about a cutoff of 510 eV and end at 561, the one k-point (¼, ¼, ¼) and 0.01 eV of Gaussian smearing. A model of springs sketched routes for this step, with its possible partners and the sides from which they meet. PET-MAD and another learned potential followed those, and proposed 8 routes. The meta-GGA r²SCAN took a single point at each one's top, and relaxed the ends of the lowest 5, with all atoms free in a fixed lattice. It ran a climbing-image nudged elastic band of five inner images on 2 of them, and the one with about the lowest top is given, with a preference for the named bonds and for low ends. That path's top came before one of its bonds broke, so it was run again for the part in which that breaks, which is the part given. The screened hybrid HSE06 then relaxed that route's ends and band again. The values in the double range-separated hybrid HISS and the long-range corrected hybrid LC-ωPBE are single points on HSE06's structures. The values in r²SCAN+rVV10 and the GGA RPBE are single points on r²SCAN's structures. The periodic images of each stage's fitted dipole are removed by this study's own model of layered dielectrics. Every functional's start, top and end were solved with a search for lower electronic states. This is one step at one site of one model, and another mechanism can be lower. The energies have no vibrations, tunnelling or temperature.", "known_errors": "Against 10 measured activation energies of H₂'s reaction with dangling bonds and of the H's loss, with zero-point terms, HSE06 was 0.35 eV off on average (16% of their size). That missed our marks, but beat predicting no change between like cases. The others' mean misses were: HISS 0.36 eV (17%), r²SCAN 0.39 eV (18%). At the Si and Ge of a channel, its barriers counted from H₂ in the gas were on average 0.33 eV too low (21%), and its energies to free an H atom 0.48 eV too high (18%). Some of the measured barriers count from H₂ dissolved in the oxide, which could move that first error by 0.1 eV (6%) either way. Those are all in Si, SiGe, SiC or SiO₂, and no other material's, passivant's or step's energy was checked. In 162 cases drawn at random, a wider search from another seed found a top over 0.1 eV lower in r²SCAN for 11, by up to 1.05 eV (65% of its barrier). In 124 cases, VASP's r²SCAN barrier on the same structures differed by 0.01 eV on average (0.9%). A site alone was relaxed once from the clean stack's structure, with no search for lower forms. ", "notes": ["The path was begun for the named step, so a more direct one between these ends can be much lower.", "In HSE06 and r²SCAN the step between the relaxed ends differs from its name, as Si6–Si7 also breaks and Si6–O238 is bonded at both ends.", "In HSE06 and r²SCAN the molecule has already come apart at the start, which lacks O238–H239.", "In HSE06 and r²SCAN the H that is given off ends bonded to Si6, and not as a free atom.", "This is only the part of a route in which O238–H240 breaks, and its start is a well on that route. ", "In HSE06, HISS, r²SCAN, r²SCAN+rVV10 and RPBE the start has an electron in the stack's own bands, or on atoms further from the site. Its energy then may depend on this thin cell, so no barrier or reaction energy uses it.", "In LC-ωPBE the start has spin or a change of bonds elsewhere in the stack. Its energy then depends on this thin cell, so no barrier or reaction energy uses it."], "conventions": "The reaction energy is the end's less the start's. Each is this route's own local minimum, with the reactants or the products side by side, and their lowest form can lie well under it. Atoms keep their numbers in the clean stack, but for added ones and the site's own H, which follow those, and z runs across the layers. Each near atom is given in one periodic image, so a bond may cross the cell's edge. An IAO charge is an atom's charge in our DFT code's intrinsic atomic orbitals.", "bonds_in_HSE06": {"broken": ["Si6–Si7", "O238–H240"], "formed": ["Si6–H240"]}, "paths": {"HSE06": {"distance_along_it_angstrom": [0.0, 1.16, 2.2, 3.32, 4.27, 5.18, 6.38], "uncorrected_energy_eV": [0.0, 1.11, 0.74, 0.06, -0.01, -0.6], "lengths_angstrom": {"Si6–Si7": [2.41, 2.4, 2.4, 2.41, 2.38, 2.69, 3.58], "Si6–H240": [2.32, 2.41, 3.09, 2.66, 2.18, 1.54, 1.5], "O238–H240": [0.97, 1.36, 2.49, 2.64, 2.66, 2.42, 2.52]}}, "r²SCAN": {"distance_along_it_angstrom": [0.0, 1.14, 2.26, 3.3, 4.15, 5.19, 6.3], "uncorrected_energy_eV": [0.0, 0.97, 0.62, 0.39, -0.09, -0.18, -0.72], "lengths_angstrom": {"Si6–Si7": [2.41, 2.4, 2.41, 2.41, 2.38, 2.79, 3.6], "Si6–H240": [2.33, 2.44, 3.09, 2.56, 2.4, 1.53, 1.5], "O238–H240": [0.97, 1.35, 2.56, 2.64, 2.83, 2.43, 2.52]}}}, "hydrogen's_vibrations_in_r²SCAN": {"moving_atoms_with_all_others_held": ["H240"], "harmonic_modes_per_cm": {"start": [558, 976, 3531], "top": ["996i", 581, 685], "end": [604, 776, 2096]}, "zero_point_energy_to_add_eV": {"barrier": {"H": -0.235, "D": -0.167}, "reverse_barrier": {"H": -0.137, "D": -0.097}, "reaction_energy": {"H": -0.099, "D": -0.07}}}, "electrons_in_HSE06": {"gap of Si, eV": 1.13, "start": {"iao_charges": {"O238": -0.78, "H239": 0.38, "Si6": 0.39}, "hirshfeld_spins": {"Si83": 0.02, "Si75": 0.02, "Si80": 0.02, "Si86": 0.02}}, "top": {"iao_charges": {"O238": -0.81, "H239": 0.34, "H240": 0.02, "Si6": 0.47}, "hirshfeld_spins": {"H240": 0.36, "O238": 0.16, "Hf174": 0.06, "Hf169": 0.06}, "localised orbitals over the valence edge of Si": [{"eV": 0.27, "spin": "up", "filling": 1.0, "largest_shares": {"O238": 0.18}}]}, "end": {"iao_charges": {"H239": 0.38, "H240": -0.14, "Si6": 0.66}, "hirshfeld_spins": {"Si7": 0.45}, "localised orbitals over the valence edge of Si": [{"eV": 0.17, "spin": "up", "filling": 1.0, "largest_shares": {"Si7": 0.39, "Si10": 0.07, "O125": 0.06}}]}}, "ends_in_HSE06": {"start": [{"atom": "O238", "bonds_angstrom": {"H240": 0.969, "Si6": 1.783, "Hf169": 2.353}, "bond_angles_degrees": [101.0, 111.3, 130.7]}, {"atom": "H239", "bonds_angstrom": {"O137": 0.97}}, {"atom": "H240", "bonds_angstrom": {"O238": 0.969}}, {"atom": "Si6", "bonds_angstrom": {"O238": 1.783, "Si13": 2.315, "Si14": 2.346, "Si7": 2.412}, "bond_angles_degrees": [104.3, 104.3, 105.6, 110.4, 114.3, 117.4]}], "end": [{"atom": "O238", "bonds_angstrom": {"Si6": 1.646, "Hf169": 2.042}, "bond_angles_degrees": [137.7]}, {"atom": "H239", "bonds_angstrom": {"O137": 0.978}}, {"atom": "H240", "bonds_angstrom": {"Si6": 1.499}}, {"atom": "Si6", "bonds_angstrom": {"H240": 1.499, "O238": 1.646, "Si13": 2.315, "Si14": 2.369}, "bond_angles_degrees": [99.7, 106.1, 106.3, 107.3, 109.8, 125.8]}]}, "near_atoms_in_HSE06_angstrom": {"start": {"H240": [-0.38, -0.88], "O238": [-1.12, -0.27, 0.35], "H239": [-0.55, 1.18, -0.84], "Si6": [-1.32, 0.24, 2.05], "O137": [-0.56, 1.86, -1.53], "O225": [-1.25, -0.68, -2.49], "Hf169": [-2.67, -1.18, -1.17], "O121": [1.44, 2.73, 0.44], "Si14": [0.56, 1.12, 3.14], "Hf174": [1.97, 2.36, -1.42], "O152": [-1.4, -2.81, -1.26], "O119": [1.85, -2.93, 0.07], "O187": [1.42, 1.1, -3.03], "O167": [1.47, -1.82, -2.6], "Hf217": [-0.5, 0.89, -3.68], "O125": [-2.94, 2.41, 0.36], "Hf147": [-2.62, 2.57, -1.57], "O158": [-3.62, 0.59, -1.71], "Si7": [-2.92, 2.05, 1.95], "Si13": [-2.25, -1.6, 3.09], "Si1": [2.29, -3.29, 1.6], "O151": [-2.33, 1.83, -3.52], "Si9": [3.38, -1.58, 2.88], "Si16": [0.56, -4.3, 2.88], "Si24": [-0.71, 2.58, 4.49], "Si21": [-3.56, -0.24, 4.5]}, "top, those over 0.1 Å from the start": {"H240": [0.0, 0.0, 0.0], "O238": [-1.3, -0.2, 0.31], "H239": [1.24, -0.91], "Si6": [-1.41, 1.94], "Hf169": [-2.57, -1.16, -1.11], "O121": [1.47, 2.85, 0.44], "Si14": [0.49, 1.12, 3.05], "O125": [-3.02, 2.48, 0.37]}, "end, those over 0.1 Å from the start": {"H240": [0.36, -1.4, 1.4], "O238": [-1.49, -0.12, 0.29], "Si6": [-0.74, -0.44, 1.72], "Hf169": [-2.58, -1.14, -1.11], "Si14": [0.46, 1.12, 3.03], "O125": [-3.03, 2.5, 0.39], "Si7": [-3.09, 2.25, 1.98]}}, "other_routes_in_r²SCAN": ["Its top lies 0.24 eV over the given one's.", "Its end relaxed to quite another structure."], "run_times": ["r²SCAN relaxation in our DFT code (237 atoms): 120 s on 16 vCPUs (AMD EPYC).", "r²SCAN single point with a search for lower states in our DFT code, 2 runs (236 to 237 atoms): 243 to 248 s each on 16 vCPUs (AMD EPYC, Intel Xeon).", "sketches of the reaction's routes from a model of springs: 3 s on 2 vCPUs (AMD EPYC).", "searches for saddles and their ends with a learned potential, and not DFT (239 atoms): 141 s on one shared H100.", "r²SCAN single point in our DFT code, 8 runs (239 atoms): 138 to 294 s each on 16 vCPUs (AMD EPYC, AMD EPYC 9755, Intel Xeon, Intel Xeon 6975P-C).", "r²SCAN relaxation of a reaction's end in our DFT code, 18 runs (236 to 239 atoms): 210 to 4,030 s each on 16 vCPUs (AMD EPYC, AMD EPYC 9755, Intel Xeon, Intel Xeon 6975P-C, Intel Xeon Platinum 8488C).", "search of the reaction's routes with the learned potential PET-MAD (239 atoms): 933 s on 16 vCPUs (AMD EPYC).", "r²SCAN elastic band in our DFT code, 3 runs (239 atoms): 2,212 to 11,748 s each on 32 vCPUs (AMD EPYC, Intel Xeon).", "r²SCAN relaxation of a reaction's end in our DFT code, 2 runs (239 atoms): 13 to 19 s each on one H100.", "r²SCAN single point with a search for lower states in our DFT code, 3 runs (239 atoms): 18 to 28 s each on one H100.", "HSE06 relaxation in our DFT code (237 atoms): 712 s on 16 vCPUs (AMD EPYC).", "HSE06 single point with a search for lower states in our DFT code (237 atoms): 1,194 s on 32 vCPUs (AMD EPYC).", "HSE06 relaxation of a reaction's end in our DFT code, 2 runs (239 atoms): 44 to 50 s each on one H100.", "HSE06 elastic band in our DFT code (239 atoms): 544 s on one H100.", "HSE06 single point with a search for lower states in our DFT code, 3 runs (239 atoms): 56 to 74 s each on one H100.", "HSE06 relaxation of a reaction's end in our DFT code (236 atoms): 35 s on one H200.", "HSE06 single point with a search for lower states in our DFT code (236 atoms): 47 s on one H200.", "HISS single point with a search for lower states in our DFT code, 3 runs (239 atoms): 70 to 88 s each on one H100.", "HISS single point with a search for lower states in our DFT code (237 atoms): 1,365 s on 32 vCPUs (AMD EPYC).", "HISS single point with a search for lower states in our DFT code (236 atoms): 69 s on one H200.", "RPBE single point with a search for lower states in our DFT code, 3 runs (239 atoms): 14 to 20 s each on one H100.", "RPBE single point with a search for lower states in our DFT code, 2 runs (236 to 237 atoms): 175 to 220 s each on 16 vCPUs (AMD EPYC).", "r²SCAN+rVV10 single point with a search for lower states in our DFT code, 3 runs (239 atoms): 16 to 27 s each on one H100.", "r²SCAN+rVV10 single point with a search for lower states in our DFT code, 2 runs (236 to 237 atoms): 249 to 256 s each on 16 vCPUs (AMD EPYC).", "LC-ωPBE single point with a search for lower states in our DFT code, 3 runs (239 atoms): 124 to 695 s each on one H100.", "LC-ωPBE single point with a search for lower states in our DFT code, 2 runs (236 to 237 atoms): 130 to 148 s each on one H200.", "r²SCAN displacements of hydrogen in our DFT code, 3 runs (239 atoms): 485 to 1,422 s each on 16 vCPUs (AMD EPYC, Intel Xeon)."]}